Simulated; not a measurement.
{"formula": "YMg2CBi", "space_group": "P4/mmm", "property": "electric field gradients and quadrupole couplings", "method": {"name": "r²SCAN", "program": "dft", "known_error": "In our tests on 74 crystals, 83 quadrupole couplings of various elements lay typically 10% from the measured ones, and within 25% four times in five, though small ones can be far off."}, "notes": ["The gradients are for atoms at rest. Vzz is the tensor's principal value of largest size. A coupling is the size of eQVzz/h, for the isotope's tabulated quadrupole moment Q (Stone, IAEA, INDC(NDS)-0833, 2021, and for Bi arXiv:2503.19488). The gradients are calculated with harder PAW data than usual, which can change the gradients at elements other than Bi by about a tenth.", "Spin–orbit coupling is left out, which can move the gradients at and beside Bi. In our tests it moved some heavy elements' by next to nothing, and Bi's in Bi₂Se₃ by over half."], "caution": "Some of these results are doubtful; see the notes after them.", "values": {"sites": {"Y": {"Vzz_1e21_V_per_m2": -21.7, "asymmetry": 0.0}, "Mg": {"Vzz_1e21_V_per_m2": -4.94, "asymmetry": 0.18, "isotope": "25Mg", "quadrupole_coupling_size_MHz": 23.8, "highest_NQR_line_MHz": 7.08}, "C": {"Vzz_1e21_V_per_m2": -2.11, "asymmetry": 0.0}, "Bi": {"Vzz_1e21_V_per_m2": 17.6, "asymmetry": 0.0, "Vzz_axis": "along c", "isotope": "209Bi", "quadrupole_coupling_size_MHz": 179, "highest_NQR_line_MHz": 29.9}}}, "structure": {"cell": {"a": 4.497, "c": 4.989}, "sites": [["Y", "1a", 0, 0, 0], ["Mg", "2e", 0, 0.5, 0.5], ["C", "1b", 0, 0, 0.5], ["Bi", "1c", 0.5, 0.5, 0]], "relaxed_in": "r²SCAN", "starting_structure": "a calculated one from the Alexandria database"}, "ground_state": {"method": "r²SCAN", "program": "dft", "energy_above_hull_meV_per_atom": 30, "magnetic_order": "none"}, "notes_on_the_results": {"notes": ["By Löwdin's projections, Bi's p orbital along the axis of Vzz holds 1.54 electrons, and the two across it 1.40 each on average. These counts move charge from anions to cations, so they compare only between sites with like neighbours, and to about 0.03 electron. In our tests an imbalance of under 0.2 electron followed the gradient poorly.", "At Y, Mg and C, a coarser mesh of k-points may change the gradient by up to a quarter, or by 0.04 × 10²¹ V/m² where it is small."]}, "run_times": {"this_property": ["r²SCAN single point with electric field gradients, 2 runs (5 atoms, 800 eV cutoff): 29 s (1,764 k-points) and 50 s (3,718 k-points) on 4 vCPUs (AMD EPYC).", "r²SCAN single point (5 atoms, 864 k-points): 12 s on 4 vCPUs (AMD EPYC).", "Together these used 6.1 vCPU-minutes."]}}